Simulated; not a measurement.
{"formula": "AgIn2SbO6", "space_group": "R3", "property": "orbital make-up of the electronic states", "method": {"name": "r²SCAN, with Löwdin's projections of the states", "program": "our DFT code", "known_error": "In our tests on 61 crystals, our DFT code and VASP agreed within 0.05 eV on a centre and 1 point on a share nine times in ten, but another choice of orbitals often changes a share by 10 to 60% of itself, and typically moves a centre by 0.1 eV, or by 0.3 for an early metal's d and 0.7 for a metal's p."}, "notes": ["Our DFT code projects the states on free atoms' orbitals, made orthogonal by Löwdin's method, and our own script averages over energy, so counts and shares are approximate.", "A shell's centre is the mean energy of the middle 80% of its filled states, over all its element's atoms, and its marks are the means around their 10% and 90% points. Its count includes its share of the bonds, so a formally empty shell has one too.", "What a shell has below the lowest energy that is counted, as in the 2s bands of N, O and F, is left out, so its count can be short.", "Energies are from the valence-band top, and states are counted down to −12 eV, or −17 for In 5s and Sb 5s. A shell may have gaps between its marks, so its centre is a mean and needn't be a level. Weight in a distant band can pull a mark far out, and the centre too.", "The shares of the highest filled and the lowest empty state are means over any states that are degenerate with them. Those within 0.3 eV can differ, since a flatter band nearby can outweigh that state.", "The rest of the states lies in shells that aren't named, such as most elements' outer s, or in no orbital, as between the atoms. At the lowest empty state it is so large that the named shells are a poor description. Most metals' empty p shells aren't projected on, so their neighbours' counts and shares take in part of that weight.", "These states are calculated without spin–orbit coupling, which would split In 5p and Sb 5p.", "The remaining notes are on the crystal's structure and ground state.", "r²SCAN puts Cu's and Ag's filled d levels too high, so such a compound's gap is typically 0.8 to 1.5 eV too narrow, and can close."], "values": {"filled_shells": {"Ag 4d": {"electrons_per_atom": 9.9, "centre_eV": -1.33, "lower_mark_eV": -3.3, "upper_mark_eV": -0.2}, "In 5s": {"electrons_per_atom": 0.6, "centre_eV": -5.89, "lower_mark_eV": -7.4, "upper_mark_eV": -3.8}, "In 5p": {"electrons_per_atom": 0.7, "centre_eV": -4.15, "lower_mark_eV": -5.8, "upper_mark_eV": -2.5}, "Sb 5s": {"electrons_per_atom": 0.7, "centre_eV": -8.63, "lower_mark_eV": -8.9, "upper_mark_eV": -7.3}, "Sb 5p": {"electrons_per_atom": 1.1, "centre_eV": -5.2, "lower_mark_eV": -6.1, "upper_mark_eV": -3.4}, "O 2p": {"electrons_per_atom": 5.0, "centre_eV": -3.3, "lower_mark_eV": -6.1, "upper_mark_eV": -1.3}}, "shares_within_0.3_eV_of_the_valence_band_top_percent": {"Ag 4d": 59, "O 2p": 37, "In 5p": 1, "the rest": 2}, "shares_within_0.3_eV_of_the_conduction_band_bottom_percent": {"In 5s": 34, "Sb 5s": 10, "O 2p": 10, "Ag 4d": 3, "In 5p": 2, "Sb 5p": 1, "the rest": 39}, "shares_of_the_highest_filled_state_percent": {"Ag 4d": 59, "O 2p": 39, "the rest": 2}, "shares_of_the_lowest_empty_state_percent": {"In 5s": 38, "Sb 5s": 11, "O 2p": 3, "Ag 4d": 3, "Sb 5p": 1, "In 5p": 1, "the rest": 44}}, "structure": {"cell": {"a": 5.526, "c": 14.791}, "sites": [["Ag", "3a", 0, 0, 0], ["In", "3a", 0, 0, 0.2295], ["In", "3a", 0, 0, 0.7444], ["Sb", "3a", 0, 0, 0.5409], ["O", "9b", 0.0205, 0.346, 0.1433], ["O", "9b", 0.0845, 0.7122, 0.2973]], "relaxed_in": "r²SCAN", "starting_structure": "a calculated one from the Alexandria database"}, "ground_state": {"method": "r²SCAN", "program": "our DFT code", "energy_above_hull_meV_per_atom": 66, "magnetic_order": "none"}, "run_times": {"this_property": ["Our DFT code, r²SCAN single point with density of states (10 atoms, 7×7×7 k-mesh, 12×12×12 k-mesh for the density of states): 24 s on 16 vCPUs (AMD EPYC)."]}}